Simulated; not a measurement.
{"step": "cyclo[CH(SiI3)CHCHCHCH]* → (Cp)* + SiI3*", "abbreviations": {"Cp": "cyclopentadienyl, C5H5"}, "face": "TiSi(210)", "about": "Part of a network of reactions for the thermal atomic layer deposition of TiSi on itself. The slab was cut from the crystal at rev-vdW-DF2's lattice (a = 6.520, b = 3.632, c = 4.994 Å), and is 8.2 Å thick, with its lowest 56% of atoms held and Si outermost. In rev-vdW-DF2 it had the lowest surface energy of 38 endings of 9 low-index faces that aren't polar, each in its smallest cell, at chemical potentials midway between those of the film's equilibria with its two neighbouring solids. In rev-vdW-DF2's tests of this slab with Cl, CO and an adatom, a finer k-mesh than the energies' moved an energy of adsorption by up to 0.005 eV (0.3%), a wider cell (where the site was the same) by 0.006 eV (0.4%), and more held layers by 0.03 eV (1.6%), where the percentages are of those energies' mean size.", "method": "Plane-wave PAW DFT in our DFT code. rev-vdW-DF2 made the structures and vibrations, from starts that learned potentials proposed, and r²SCAN+rVV10, optB88-vdW and RPBE are single points on those structures. optB88-vdW is close kin to rev-vdW-DF2, so their agreement shows little, and RPBE has no dispersion, so it binds large fragments too weakly. A star marks what is adsorbed. Each fragment is alone in its cell on a clean face, where a film that grows is crowded and rough. Energies are electronic, with no zero-point energy unless they say so. The slab is Ti32Si32, with its lowest 36 atoms held, in a cell of 0.97 nm² by 27.5 Å, with a dipole correction. Its k-mesh is 2×2 shifted for structures and 3×3 shifted for energies, which are extrapolated from a Gaussian smearing of 0.2 eV. Each energy had a search for lower electronic states. rev-vdW-DF2's also tested for a magnet, and the other methods have spin only where it found one. Wavenumbers are with the slab held still, so by the reduced mass the stretch of a bond to one of its atoms is too low, by up to about half where that atom is much the lighter. Reactants and products are each at their lowest found, and apart, from runs that aren't among those timed here. For a metal complex that any cycle doses, a whole silane, H2, O2, O3 and N2O, that is only among the forms in which it lands from the gas. Free molecules and solids were relaxed in rev-vdW-DF2 too, in cells and meshes of their own, and each method has one cutoff for them and the slab. Atoms count as bonded within 1.22 times the sum of their covalent radii plus 0.1 Å, and hollows of different stacking aren't told apart.", "search": "The learned potential PET-MAD began 18 scans and 40 guesses with the bonds half made, and refined the lowest, which it also tried at 24 other places. Another learned potential climbed from 32 copies of the lowest tops. DFT tried 2 of the lowest paths, and a lower one may exist. Moves between sites and conformers are taken to be faster than the step. One calculator jumped between all these structures, which is the likely cause of any warning on its trajectory's energy.", "known_errors": ["Against 15 barriers of small molecules on Ru, Rh, Ir and NiAl, derived from measurements (three are those of functionals that match molecular beams, one of them RPBE), the mean absolute error was 0.41 eV (46% of the mean size) in rev-vdW-DF2, 0.50 (55%) in r²SCAN+rVV10, 0.35 (39%) in optB88-vdW and 0.16 (18%) in RPBE. On average rev-vdW-DF2 put the 7 from the gas 0.56 eV (77%) too low, the 5 splittings on the surface 0.29 eV (31%) too low and the 3 recombinations 0.28 eV (22%) too high. In rev-vdW-DF2, 29 differences between them of over 0.2 eV (0.87 on average) were 58% off, and 86% had the right sign. So rev-vdW-DF2 missed our pass mark (0.2 eV and 25%, with differences under 50% off and 85% right in sign). RPBE met it. Trends between faces are barely tested. No measured case had a halogen, a precursor or a large ligand, or was on Mo or a silicide.", "A random 162 steps were searched again on PET-MAD alone, about three times as hard and from another seed. In rev-vdW-DF2 its top was over 0.1 eV lower (about 14% of a typical barrier) in 24, and that much higher in 11. Only 10 of the lower ones were converged saddles that lead to the products, and those were at most 0.5 eV lower.", "As a test of the program alone, VASP made r²SCAN+rVV10 single points on the same structures for 1099 steps of smaller fragments without spin. Its barriers differed from our DFT code's by a mean 0.004 eV (0.6% of their mean size), and by at most 0.03."], "outcome": "The top is a saddle that was converged on DFT's forces, with a negative curvature along its mode. DFT relaxations from its two sides gave the structures before and after it. Those could stop at 0.05 eV/Å, so either may be a shelf and no true minimum.", "top_above_the_reactants_eV": {"rev-vdW-DF2": 0.56, "r²SCAN+rVV10": 0.68, "optB88-vdW": 0.58, "RPBE": 1.0, "range": "0.44 eV, 62% of their mean size (0.12 eV without RPBE)"}, "top_above_the_free_molecule_eV": {"rev-vdW-DF2": -1.63, "r²SCAN+rVV10": -1.38, "optB88-vdW": -1.67, "RPBE": 0.67, "range": "2.34 eV, 175% of their mean size (0.29 eV without RPBE)", "signs": "differ, but only by RPBE's"}, "reaction_energy_eV": {"rev-vdW-DF2": -1.27, "r²SCAN+rVV10": -1.14, "optB88-vdW": -1.32, "RPBE": -1.03, "range": "0.29 eV, 24% of their mean size (0.18 eV without RPBE)", "signs": "agree"}, "rates": {"about": "By transition-state theory, at kT/h over the highest in free energy of the top and the two sides, with no tunnelling, diffusion or count of equivalent paths. Where two fragments meet, a constant is per site, and is to be multiplied by both coverages. The adsorbate's atoms vibrate harmonically on a rigid slab, with imaginary modes and those under 50 cm⁻¹ raised to that, which understates the entropy of what is loosely bound.", "°C": [200, 300, 400], "forward": {"rev-vdW-DF2_zero_point_change_to_the_top_eV": -0.06, "rev-vdW-DF2_prefactor_over_the_top_at_300_°C_per_s": "1.0e+12", "log10_rate_constant_per_s": {"rev-vdW-DF2": [6.6, 7.6, 8.2], "r²SCAN+rVV10": [5.4, 6.6, 7.4], "optB88-vdW": [6.5, 7.5, 8.1], "RPBE": [2.0, 3.7, 5.0], "range": [4.6, 3.9, 3.2], "range_without_RPBE": [1.2, 1.0, 0.8]}}, "backward": {"rev-vdW-DF2_zero_point_change_to_the_top_eV": -0.08, "rev-vdW-DF2_prefactor_over_the_top_at_300_°C_per_s": "1.3e+12", "log10_rate_constant_per_s": {"rev-vdW-DF2": [-6.6, -3.4, -1.0], "r²SCAN+rVV10": [-6.5, -3.2, -0.9], "optB88-vdW": [-7.3, -3.9, -1.5], "RPBE": [-8.7, -5.0, -2.5], "range": [2.2, 1.8, 1.6], "range_without_RPBE": [0.8, 0.7, 0.6]}}, "from_the_gas": {"about": "Of an ideal gas that is trapped at every collision, and then either leaves or takes this step, on 15 sites a nm².", "collisions_per_site_and_s_at_10_Pa": [3700.0, 3400.0, 3100.0], "log10_chance_per_collision": {"rev-vdW-DF2": [0.0, 0.0, 0.0], "r²SCAN+rVV10": [0.0, 0.0, 0.0], "optB88-vdW": [0.0, 0.0, 0.0], "RPBE": [-13.4, -12.0, -11.1], "range": [13.4, 12.0, 11.1], "range_without_RPBE": [0.0, 0.0, 0.0]}}}, "in_rev-vdW-DF2": {"apart": {"cyclo[CH(SiI3)CHCHCHCH]*": "I to 1 Ti (×2); Si to 1 Si; I to 1 Si and 2 Ti", "(Cp)*": "C to 1 Ti (×5)", "SiI3*": "I to 1 Ti (×3); Si to 1 Si"}, "along_the_path": {"before": {"eV_against_the_top_on_the_structures_mesh": -0.26, "parting_Si2–C5_Å": 1.99, "bonded": "Si to 1 Si; I to 1 Ti (×2); H to 1 Ti; C to 1 Ti (×2)"}, "top": {"eV_against_the_top_on_the_structures_mesh": 0.0, "parting_Si2–C5_Å": 2.39, "bonded": "Si to 1 Si; I to 1 Ti (×2); H to 1 Ti; C to 1 Ti (×2)"}, "after": {"eV_against_the_top_on_the_structures_mesh": -2.1, "parting_Si2–C5_Å": 4.86, "bonded": "I to 1 Ti (×3); Si to 1 Si; C to 1 Ti (×5)"}}, "at_the_top": {"bonds_to_the_slab_Å": {"Si2–Si(s)": [2.44], "I3–Ti(s)": [2.78], "I4–Ti(s)": [2.77], "H6–Ti(s)": [2.11], "C11–Ti(s)": [2.42], "C13–Ti(s)": [2.55]}, "own_bonds_Å": {"I1–Si2": 2.6, "Si2–I3": 2.83, "Si2–I4": 2.9, "Si2–C5": 2.39, "C5–C7": 1.44, "C7–C9": 1.39, "C9–C11": 1.43, "C5–C13": 1.48, "C11–C13": 1.43}, "bader_charge_e": -1.16, "bader_charges_e": {"I1": -0.41, "Si2": 0.71, "I3": -0.42, "I4": -0.42, "C5": -0.25, "C7": -0.06, "C9": -0.03, "C11": -0.22, "C13": -0.24}, "work_function_eV": {"clean": 4.59, "with_it": 5.03}, "d_band_centre_of_the_bonded_atoms_when_clean_eV": 1.02, "largest_move_of_a_slab_atom_Å": 0.22, "wavenumbers_cm-1": "115i 21 28 45 50 71 76 91 92 104 105 130 145 183 192 226 252 289 556 573 690 746 763 795 832 889 893 992 1021 1045 1079 1093 1233 1273 1314 1376 1415 2533 3075 3100 3107 3126", "structure_Å": "I1 0.00 0.00 3.91; Si2 0.32 -2.10 2.41; I3 3.12 -1.73 2.47; I4 -2.54 -2.63 2.47; C5 0.93 -4.36 1.93; H6 1.41 -3.65 1.19; C7 1.87 -5.17 2.66; H8 2.86 -4.84 2.98; C9 1.36 -6.46 2.80; H10 1.86 -7.29 3.29; C11 0.08 -6.53 2.16; H12 -0.69 -7.27 2.41; C13 -0.20 -5.25 1.60; H14 -1.22 -4.87 1.60; Si(s) 0.09 -1.64 0.03; Ti(s) 2.81 -1.56 -0.28; Ti(s) -2.25 -2.66 -0.28; Ti(s) 0.71 -4.10 -0.75; Ti(s) 0.10 -7.01 -0.21"}}, "notes_on_the_results": {"doubts": ["The minimum just after the top lies 0.25 eV below the products apart, so the way back from there is that much higher."]}, "run_times": ["a search for a fragment's poses with the learned potential PET-MAD (78 atoms): 1,090 s on 16 vCPUs (AMD EPYC).", "a search for a step's saddles with the learned potential PET-MAD (78 atoms): 1,556 s on 16 vCPUs (Intel Xeon).", "rev-vdW-DF2 search for a saddle and its ends in our DFT code, with the learned potential PET-MAD choosing the steps, 2 runs (78 atoms): 684 to 2,423 s each on 16 vCPUs (AMD EPYC, Intel Xeon).", "rev-vdW-DF2 relaxation of a slab in our DFT code (64 atoms): 52 s on 16 vCPUs (Intel Xeon).", "rev-vdW-DF2 single point on a slab in our DFT code, with a search for lower electronic states, 3 runs (64 to 78 atoms): 33 to 398 s each on 16 vCPUs (AMD EPYC, Intel Xeon).", "r²SCAN+rVV10 single point on a slab in our DFT code, with a search for lower electronic states, 2 runs (64 to 78 atoms): 89 to 169 s each on 16 vCPUs (AMD EPYC).", "optB88-vdW single point on a slab in our DFT code, with a search for lower electronic states, 2 runs (64 to 78 atoms): 43 to 52 s each on 16 vCPUs (Intel Xeon).", "RPBE single point on a slab in our DFT code, with a search for lower electronic states, 2 runs (64 to 78 atoms): 29 to 33 s each on 16 vCPUs (AMD EPYC).", "searches for saddles and their ends with a learned potential, and not DFT (78 atoms): 28 s on one shared H100.", "rev-vdW-DF2 relaxation of a held top in our DFT code, with the learned potential PET-MAD choosing the steps (78 atoms): 29 s on 16 vCPUs (AMD EPYC).", "rev-vdW-DF2 force constants of an adsorbate by finite differences in our DFT code, 3 runs (78 atoms): 315 to 1,198 s each on 16 vCPUs (AMD EPYC, Intel Xeon)."]}